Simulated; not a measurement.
{"formula": "Ni4Pd5Ag", "space_group": "P4/mmm", "property": "electric field gradients and quadrupole couplings", "method": {"name": "r²SCAN", "program": "our DFT code", "known_error": "In our tests on 74 crystals, none a known magnet or with a U, 83 quadrupole couplings lay typically 10% from the measured ones, but small ones can be far off, and in four salts with nearly degenerate d orbitals Fe's Mössbauer splittings were mostly 1.6 to 3 times too large."}, "notes": ["The gradients are for atoms at rest. Vzz is the tensor's principal value of largest size. A coupling is the size of eQVzz/h, for the isotope's tabulated quadrupole moment Q (Stone, IAEA, INDC(NDS)-0833, 2021). A site's number counts its element's sites in the structure's order.", "The gradients are those of the magnetic state, whose order, uneven filling of the orbitals or slight distortion can give a site a gradient or an asymmetry that the structure's symmetry forbids. Where it makes a site's atoms differ, the largest is given. An NQR line leaves out the hyperfine field of that order, which would split it.", "The remaining notes are on the crystal's structure and ground state.", "r²SCAN can give a metal moments that are too large, or that the real one lacks, and can choose the wrong order."], "caution": "Some of these results are doubtful; see the notes after them.", "values": {"sites": {"Ni1": {"Vzz_1e21_V_per_m2": 0.54, "asymmetry": 0.0, "Vzz_axis": "along c", "isotope": "61Ni", "quadrupole_coupling_size_MHz": 2.1, "highest_NQR_line_MHz": 1.05}, "Ni2": {"Vzz_1e21_V_per_m2": 4.86, "asymmetry": 0.0, "Vzz_axis": "along c", "isotope": "61Ni", "quadrupole_coupling_size_MHz": 19.1, "highest_NQR_line_MHz": 9.53}, "Pd1": {"Vzz_1e21_V_per_m2": 2.49, "asymmetry": 0.0, "isotope": "105Pd", "quadrupole_coupling_size_MHz": 39.7, "highest_NQR_line_MHz": 11.9}, "Pd2": {"Vzz_1e21_V_per_m2": 1.44, "asymmetry": 0.0, "isotope": "105Pd", "quadrupole_coupling_size_MHz": 23.0, "highest_NQR_line_MHz": 6.9}, "Pd3": {"Vzz_1e21_V_per_m2": 0.8, "asymmetry": 0.0, "isotope": "105Pd", "quadrupole_coupling_size_MHz": 12.7, "highest_NQR_line_MHz": 3.81}, "Ag": {"Vzz_1e21_V_per_m2": -1.23, "asymmetry": 0.0}}}, "structure": {"cell": {"a": 2.73, "c": 18.162}, "sites": [["Ni", "2g", 0, 0, 0.0959], ["Ni", "2g", 0, 0, 0.2886], ["Pd", "1c", 0.5, 0.5, 0], ["Pd", "2h", 0.5, 0.5, 0.1927], ["Pd", "2h", 0.5, 0.5, 0.3829], ["Ag", "1b", 0, 0, 0.5]], "relaxed_in": "r²SCAN", "starting_structure": "a calculated one from the Alexandria database"}, "ground_state": {"method": "r²SCAN", "program": "our DFT code", "energy_above_hull_meV_per_atom": 48, "magnetic_order": "ferromagnetic", "kind_of_order_is_decided_in_this_method": false}, "notes_on_the_results": {"notes": ["By Löwdin's projections, Ni1's d orbitals hold 8.74 electrons, and dxy + dx²−y² − (dxz + dyz)/2 − dz² is +0.04, with z along the axis of Vzz; Ni2's d orbitals hold 8.72 electrons, and dxy + dx²−y² − (dxz + dyz)/2 − dz² is +0.18, with z along the axis of Vzz. These counts move charge from anions to cations, so they compare only between sites with like neighbours, and to about 0.03 electron. A positive imbalance makes Vzz more positive, but uneven p orbitals, which aren't counted, often outweigh it.", "The gradient at Pd1, Pd2 and Pd3 is what is left of large parts that cancel. In our repeats of gradients over 0.3 × 10²¹ V/m² that passed our other checks, our DFT code's and VASP's sizes differed by over a quarter at 3 of 36 sites of Pd and 12 of 55 of Pt.", "The gradient at Ni1 and Ni2 is less sure than the known error says. In our repeats of gradients over 0.3 × 10²¹ V/m² that passed our other checks, our DFT code's and VASP's sizes differed by over a quarter at 17 of 48 sites of Ni and 12 of 44 of Ir, against 4% of all others.", "At Pd1, Pd2, Pd3 and Ag, a coarser mesh of k-points may change the gradient by up to a quarter, or by 0.04 × 10²¹ V/m² where it is small.", "The remaining notes are on the crystal's structure and ground state.", "The magnetic order is undecided, since the lowest states are too close to rank with confidence."]}, "run_times": {"this_property": ["Our DFT code, r²SCAN single point with electric field gradients, 2 runs (10 atoms, spin-polarised): 63 s (1,444 k-points) and 1.7 min (2,904 k-points) on 16 vCPUs (AMD EPYC).", "Our DFT code, r²SCAN single point (10 atoms, 1,024 k-points, spin-polarised): 56 s on 16 vCPUs (AMD EPYC).", "Together these used 58 vCPU-minutes."]}}